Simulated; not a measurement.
{"formula": "Eu4OCl6", "space_group": "P6_3mc", "property": "magnetic ground state among collinear orders", "method": {"name": "r²SCAN+rVV10", "program": "dft", "known_error": "On compounds whose moments are Eu's in our tests, it told rightly whether a magnet has a net moment or is an antiferromagnet in 40 of 65, gave a net moment to 25 of the 51 antiferromagnets, and gave moments to all 6 that have no magnetic order. Its competing phases and elements may have used one too. Put on one zero, their energies agreed within 0.13 meV per atom in nine of ten, but about one magnetic run in fifty ended in another state."}, "notes": ["The moments are spins alone, and a site's is that within a sphere whose radius is about 0.4 of its atom's shortest bond.", "A label such as Eu1 counts that element's sites, in the structure's order.", "r²SCAN can make the volume of a compound of divalent Eu 5% too small.", "r²SCAN puts europium's filled 4f states too high, so the real gap may be much wider than r²SCAN's."], "caution": "Some of these results are doubtful; see the notes after them.", "structure": {"cell": {"a": 9.348, "c": 7.056}, "sites": [["Eu", "2b", "1/3", "2/3", 0], ["Eu", "6c", 0.1962, 0.8038, 0.434], ["O", "2b", "1/3", "2/3", 0.329], ["Cl", "6c", 0.1408, 0.8592, 0.0399], ["Cl", "6c", 0.4678, 0.5322, 0.7205]], "relaxed_in": "r²SCAN+rVV10", "starting_structure": "a measured one from the Crystallography Open Database"}, "values": {"magnetic_order": "ferromagnetic", "kind_of_order_is_decided_in_this_method": true, "net_moment_μB_per_formula_unit": 28.0, "magnetisation_T": 1.22, "site_moments_μB": {"Eu1": 6.68, "Eu2": 6.68, "O": -0.08}, "list_of_orders": [{"order": "parallel spins", "energy_meV_per_magnetic_atom": 0}, {"order": "spins opposed in none of the Eu1–Eu2 pairs at 3.78 Å, all at 4.57 Å, half at 4.72 Å, 2/3 of the Eu2–Eu2 pairs at 5.50 Å and half at 6.11 Å", "energy_meV_per_magnetic_atom": 2.3}, {"order": "spins opposed in 1/6 of the Eu1–Eu2 pairs at 3.78 Å, 1/6 at 4.57 Å, 1/6 at 4.72 Å, 1/3 of the Eu2–Eu2 pairs at 5.50 Å and 1/3 at 6.11 Å", "energy_meV_per_magnetic_atom": 2.7}, {"order": "spins opposed in none of the Eu1–Eu2 pairs at 3.78 Å, none at 4.57 Å, all at 4.72 Å, none of the Eu2–Eu2 pairs at 5.50 Å and all at 6.11 Å", "energy_meV_per_magnetic_atom": 2.8}]}, "ground_state": {"method": "r²SCAN+rVV10", "program": "dft", "energy_above_hull_meV_per_atom": 0}, "notes_on_the_results": {"notes": ["By their coarse meshes of k-points, the list's energies can be several meV off.", "The pairs that Cl bridges at over 140° are Eu–Cl–Eu at 6.11 Å (159°).", "This is the lowest state found from 29 collinear starts. The list's distances and energies, per Eu, are from rougher runs with fewer k-points, on the structure relaxed from parallel spins. With the full k-points, and relaxed only where that promised a gain, the best other state lies 2.3 meV per Eu higher. The list leaves out further states, from +3.0 up."]}}